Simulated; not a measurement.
{"formula": "Pt5AlGe", "space_group": "P4/mmm", "property": "orbital make-up of the electronic states", "method": {"name": "r²SCAN, with Löwdin's projections of the states", "program": "our DFT code", "known_error": "In our tests on 61 crystals, our DFT code and VASP agreed within 0.05 eV on a centre and 1 point on a share nine times in ten, but another choice of orbitals often changes a share by 10 to 60% of itself, and typically moves a centre by 0.1 eV, or by 0.3 for an early metal's d and 0.7 for a metal's p."}, "notes": ["Our DFT code projects the states on free atoms' orbitals, made orthogonal by Löwdin's method, and our own script averages over energy, so counts and shares are approximate.", "A shell's centre is the mean energy of the middle 80% of its filled states, over all its element's atoms, and its marks are the means around their 10% and 90% points. Its count includes its share of the bonds, so a formally empty shell has one too.", "Energies are from the Fermi level, and states are counted down to −12 eV, or −17 for Al 3p, Ge 4s and Ge 4p. A shell may have gaps between its marks, so its centre is a mean and needn't be a level. Weight in a distant band can pull a mark far out, and the centre too.", "Densities of states are of both spins, and are converged to about 5%, except beside narrow peaks and in dips. Those at the Fermi level are averaged over about 0.1 eV, so beside a steep edge they take in its tail.", "The rest of the states lies in shells that aren't named, such as most elements' outer s, or in no orbital, as between the atoms. Most metals' empty p shells aren't projected on, so their neighbours' counts and shares take in part of that weight.", "These states are calculated without spin–orbit coupling, which would split Pt 5d."], "structure": {"cell": {"a": 3.928, "c": 7.048}, "sites": [["Pt", "1a", 0, 0, 0], ["Pt", "4i", 0, 0.5, 0.2743], ["Al", "1c", 0.5, 0.5, 0], ["Ge", "1b", 0, 0, 0.5]], "relaxed_in": "r²SCAN", "starting_structure": "a calculated one from the Open Quantum Materials Database"}, "values": {"filled_shells": {"Pt 5d": {"electrons_per_atom": 9.0, "centre_eV": -3.33, "lower_mark_eV": -5.9, "upper_mark_eV": -1.0}, "Al 3p": {"electrons_per_atom": 2.1, "centre_eV": -4.82, "lower_mark_eV": -7.6, "upper_mark_eV": -1.5}, "Ge 4s": {"electrons_per_atom": 1.4, "centre_eV": -9.79, "lower_mark_eV": -11.4, "upper_mark_eV": -3.3}, "Ge 4p": {"electrons_per_atom": 2.9, "centre_eV": -4.47, "lower_mark_eV": -7.2, "upper_mark_eV": -0.8}}, "states_at_the_fermi_level_per_eV_per_atom": 0.42, "mean_states_per_eV_per_atom_in_ranges_from_the_fermi_level": {"−1.5 to 0 eV": 0.84, "−0.3 to 0 eV": 0.57, "0 to 0.3 eV": 0.29, "0 to 1.5 eV": 0.21}, "shares_at_the_fermi_level_percent": {"Pt 5d": 78, "Ge 4p": 7, "Al 3p": 3, "Ge 4s": 1, "the rest": 11}, "states_at_the_fermi_level_per_eV_per_atom_of_its_element": {"Pt 5d": 0.46, "Al 3p": 0.093, "Ge 4s": 0.017, "Ge 4p": 0.2}}, "ground_state": {"method": "r²SCAN", "program": "our DFT code", "energy_above_hull_meV_per_atom": 3, "magnetic_order": "none"}, "notes_on_the_results": {"notes": ["Within 1.5 eV of the Fermi level the density of states, per eV and atom and averaged over about 0.1 eV, is highest (1.28) at the lower end of that range. Within 1.5 eV of the Fermi level it is lowest (0.10) at +0.70 eV."]}, "run_times": {"this_property": ["Our DFT code, r²SCAN single point with density of states (7 atoms, 405 k-points, 2,890-point k-mesh for the density of states): 38 s on 4 vCPUs (AMD EPYC)."]}}